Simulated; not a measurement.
{"series": "W on In's site in ordered InGaZnO4, at each charge, as a scatterer of heat", "what_changes": "the charge", "about": "These values are gathered from the members' own records, and the series may have further members that aren't given here. A pair of members is compared in the methods that have both. The methods disagree on it if two put it in opposite orders, each by more than any stated margin, and it's otherwise too close to tell if one is within that margin. Signs are counted likewise. A percentage is null where the mean size is within the margin. Agreement between methods doesn't show that they're right.", "quantities": [{"quantity": "the thermal resistivity that 1e20 defects per cm³ add at 300 K, in m K/kW", "methods_and_checks": ["Each value is from VASP's force constants in that method, our T-matrix for one defect, and phono3py's Boltzmann equation, with our own sum over the three lowest branches. HSE06 and PBEsol take part of their force constants from r²SCAN, so the three aren't independent. Scattering by free carriers is left out, and for dopants that give them the measured added resistivity is typically four times r²SCAN's. For other impurities r²SCAN's is typically off by a factor of 1.6, either way. Both missed our pass mark of 1.5. Defects nearly always lower the conductivity, so the tally of signs says little here."], "members": [{"member": "a charge of +3", "r²SCAN": 21.8, "HSE06": 23.6, "PBEsol": 24.0}, {"member": "a charge of +2", "r²SCAN": 13.1, "HSE06": 10.5, "PBEsol": 14.5}], "agreement": {"all methods": {"on_each_member's_sign": {"agree": 2, "disagree": 0}, "on_each_pair's_order": {"agree": 1, "disagree": 0}}, "HSE06 against r²SCAN": {"on_each_member's_sign": {"agree": 2, "disagree": 0}, "on_each_pair's_order": {"agree": 1, "disagree": 0}, "mean_difference": -0.4, "mean_absolute_difference_as_percent_of_the_mean_size": 12.6, "mean_absolute_difference_in_changes_between_members_as_percent_of_their_mean_size": 50.6}, "PBEsol against r²SCAN": {"on_each_member's_sign": {"agree": 2, "disagree": 0}, "on_each_pair's_order": {"agree": 1, "disagree": 0}, "mean_difference": 1.8, "mean_absolute_difference_as_percent_of_the_mean_size": 10.3, "mean_absolute_difference_in_changes_between_members_as_percent_of_their_mean_size": 9.2}}}, {"quantity": "the fall in the conductivity, as a mean over directions, at 300 K with 1e20 defects per cm³, in per cent", "methods_and_checks": ["Each value is from VASP's force constants in that method, our T-matrix for one defect, and phono3py's Boltzmann equation, with our own sum over the three lowest branches. HSE06 and PBEsol take part of their force constants from r²SCAN, so the three aren't independent. Scattering by free carriers is left out, and for dopants that give them the measured added resistivity is typically four times r²SCAN's. For other impurities r²SCAN's is typically off by a factor of 1.6, either way. Both missed our pass mark of 1.5. Defects nearly always lower the conductivity, so the tally of signs says little here."], "members": [{"member": "a charge of +3", "r²SCAN": 35.0, "HSE06": 37.6, "PBEsol": 35.9}, {"member": "a charge of +2", "r²SCAN": 24.4, "HSE06": 21.2, "PBEsol": 25.3}], "agreement": {"margin": 1.0, "all methods": {"on_each_member's_sign": {"agree": 2, "disagree": 0}, "on_each_pair's_order": {"agree": 1, "disagree": 0}}, "HSE06 against r²SCAN": {"on_each_member's_sign": {"agree": 2, "disagree": 0}, "on_each_pair's_order": {"agree": 1, "disagree": 0}, "mean_difference": -0.3, "mean_absolute_difference_as_percent_of_the_mean_size": 9.8, "mean_absolute_difference_in_changes_between_members_as_percent_of_their_mean_size": 54.7}, "PBEsol against r²SCAN": {"on_each_member's_sign": {"agree": 2, "disagree": 0}, "on_each_pair's_order": {"agree": 1, "disagree": 0}, "mean_difference": 0.9, "mean_absolute_difference_as_percent_of_the_mean_size": 3.0, "mean_absolute_difference_in_changes_between_members_as_percent_of_their_mean_size": 0.0}}}, {"quantity": "the guest's mean stiffness against being moved alone, as a change in per cent from that of the atom that it replaces", "methods_and_checks": ["Each value is from VASP's force constants in that method, our T-matrix for one defect, and phono3py's Boltzmann equation, with our own sum over the three lowest branches. HSE06 and PBEsol take part of their force constants from r²SCAN, so the three aren't independent. Scattering by free carriers is left out, and for dopants that give them the measured added resistivity is typically four times r²SCAN's. For other impurities r²SCAN's is typically off by a factor of 1.6, either way. Both missed our pass mark of 1.5."], "members": [{"member": "a charge of +3", "r²SCAN": 93.0, "HSE06": 98.0, "PBEsol": 99.0}, {"member": "a charge of +2", "r²SCAN": 68.0, "HSE06": 74.0, "PBEsol": 75.0}], "agreement": {"margin": 2.0, "all methods": {"on_each_member's_sign": {"agree": 2, "disagree": 0}, "on_each_pair's_order": {"agree": 1, "disagree": 0}}, "HSE06 against r²SCAN": {"on_each_member's_sign": {"agree": 2, "disagree": 0}, "on_each_pair's_order": {"agree": 1, "disagree": 0}, "mean_difference": 5.5, "mean_absolute_difference_as_percent_of_the_mean_size": 6.8, "mean_absolute_difference_in_changes_between_members_as_percent_of_their_mean_size": 4.0}, "PBEsol against r²SCAN": {"on_each_member's_sign": {"agree": 2, "disagree": 0}, "on_each_pair's_order": {"agree": 1, "disagree": 0}, "mean_difference": 6.5, "mean_absolute_difference_as_percent_of_the_mean_size": 8.1, "mean_absolute_difference_in_changes_between_members_as_percent_of_their_mean_size": 4.0}}}]}